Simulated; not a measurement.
{"subject": "Diffusion of O as an interstitial, at charge 0, along the Σ5 (310)[001] symmetric tilt boundary of Si (diamond)", "series": ["Interstitials diffusing along the Σ5 (310)[001] symmetric tilt boundary of Si (diamond), in which the moving element or its charge changes", "Diffusion of O as an interstitial, at charge 0, along grain boundaries of Si (diamond), in which the boundary changes"], "method": "Plane-wave PAW r²SCAN, at a cutoff of 540 eV, with no spin–orbit coupling, zero-point energy, tunnelling or entropy. The periodic cell has 144 sites and one defect, 10.2 Å from its images. Its size is fixed, as are the atoms at its second boundary, 15.6 Å away. The perfect crystal's cell has 216 sites, and meshes that are about as dense. A learned potential proposed the defect's forms and the hops between them, some of several atoms at once, within about 4.5 Å of the boundary. An optimiser of ours then relaxed on r²SCAN's forces the forms that might be lowest, and the forms and saddles of the lowest routes, aiming at 0.03 eV/Å, on 6 k-points and with a Gaussian smearing of 0.01 eV. Those runs had no spin. Hops in which atoms pass from site to site in a ring round the cell were left out. Each relaxed hop was traced from end to end, in steps that move no atom by more than about 0.7 Å, so a short one may have no points but its ends and its top. No frequencies were calculated. Each energy is a single point on 6 k-points, with a search for lower electronic states, extrapolated from a smearing of 0.01 eV. In the hybrids that search is the program's lighter one. The other methods are such single points on r²SCAN's deciding structures, on 6 k-points, scaled to their own volume of Si: HSE06 (510 eV, lengths × 0.999), DD-PBE0 (510 eV, lengths × 1.0024) and PBEsol (510 eV, lengths × 0.9978). Lengths, charges and moments are r²SCAN's. DD-PBE0 is a dielectric-dependent hybrid, whose share of exact exchange, 0.085, is one over r²SCAN's electronic permittivity of the host. Levels are means over the k-points, counted from the perfect crystal's valence edge. One with little share near the defect is the host's. A route is a chain of hops that carries O on without end, at least partly along the named direction, and its migration barrier is its highest point over that defect's lowest form. Each migration barrier counts from the lowest state in its own cell, so where the boundary binds the mover it can have a higher one than the crystal and still carry more.", "known_errors": "In random cases with a gap, a second search, twice as hard and on another potential, changed the easiest direction's value by 0.14 eV on average (10% of the mean value), and by over 0.1 eV in 2 of 12, and the other direction's by 0.05 eV on average (3% of the mean value), and by over 0.1 eV in 1 of 10. In tests, mostly of metals' grain boundaries, a new search in a cell of about twice the area changed the easiest direction's value by 0.15 eV on average (8% of the mean value), and by over 0.1 eV in 7 of 12, and the other direction's by 0.13 eV on average (6% of the mean value), and by over 0.1 eV in 3 of 11. One ordered boundary or interface at 0 K isn't a real one, which is more disordered and has many routes.", "lab_check": "Too few measurements could be compared to pass or fail our migration barriers in semiconductors. The mean error of r²SCAN was 1.39 eV for 5 activation energies of guests in polycrystalline Si, two of them of one guest (51% of their size, with 4 of ours too low). A dopant's measured one includes the cost of forming the defect that carries it, which a migration barrier doesn't. Counted instead from the dopant on its site, as we did only afterwards, As's two values are 30 and 33% too low.", "clean_boundary": {"method": "r²SCAN", "crystal": "diamond", "sigma": 5, "disorientation_deg": 36.87, "energy_J_m2": 0.403, "excess_volume_A": 0.14, "work_of_separation_J_m2": 2.89, "roomiest_hole_radius_A": 2.53, "roomiest_hole_radius_in_the_bulk_A": 2.36, "repeat_in_coincidence_cells": 1, "found_by": "A search of 964 trials on interatomic potentials, ranked by the learned PET-MAD, varied the grains' slide, the boundary's number of atoms and its repeat, at the crystal's composition. r²SCAN relaxed the lowest candidates, and this is the lowest of those that ended soundly, or the simplest that ties with it."}, "gap_of_the_perfect_crystal_eV": {"r²SCAN": 0.77, "HSE06": 1.14, "DD-PBE0": 0.99, "PBEsol": 0.47}, "in_the_perfect_crystal": [{"defect": "O as an interstitial", "searched": {"PET-MAD": {"starts": 53, "forms": 3, "paths": 17}, "r²SCAN": {"forms": 1, "further_tops_looked_at": 1}}, "forms": [{"form": "A", "O": {"neighbours_A": {"Si": [1.61, 1.61]}, "next_atom_beyond_those_A": 3.01, "Voronoi_volume_A3": 18.9, "Bader_charge_e": -1.73}, "levels": {"r²SCAN": {"highest_filled": {"eV": -0.15, "share_near_the_defect": 0.03}, "lowest_empty": {"eV": 0.96, "share_near_the_defect": 0.04}}, "HSE06": {"highest_filled": {"eV": -0.15, "share_near_the_defect": 0.03}, "lowest_empty": {"eV": 1.33, "share_near_the_defect": 0.04}}}, "over_the_lowest_form_eV": {"r²SCAN": 0.0}}], "main_hops": [], "lowest_route_in_any_direction": "None was finished."}], "at_the_boundary": [{"defect": "O as an interstitial", "searched": {"PET-MAD": {"starts": 130, "forms": 39, "paths": 565}, "r²SCAN": {"forms": 16, "paths": 16, "further_tops_looked_at": 63}}, "forms": [{"form": "A", "O": {"height_A": 0.43, "neighbours_A": {"Si": [1.63, 1.63]}, "next_atom_beyond_those_A": 3.03, "Voronoi_volume_A3": 18.9}, "levels": {"r²SCAN": {"highest_filled": {"eV": -0.41, "share_near_the_defect": 0.09}, "lowest_empty": {"eV": 1.1, "share_near_the_defect": 0.04}}, "HSE06": {"highest_filled": {"eV": -0.41, "share_near_the_defect": 0.08}, "lowest_empty": {"eV": 1.48, "share_near_the_defect": 0.03}}}, "over_the_lowest_form_eV": {"r²SCAN": 0.0}}, {"form": "B", "O": {"height_A": 0.98, "neighbours_A": {"Si": [1.64, 1.65]}, "next_atom_beyond_those_A": 3.07, "Voronoi_volume_A3": 19.4}, "levels": {"r²SCAN": {"highest_filled": {"eV": -0.43, "share_near_the_defect": 0.04}, "lowest_empty": {"eV": 1.08, "share_near_the_defect": 0.05}}, "HSE06": {"highest_filled": {"eV": -0.43, "share_near_the_defect": 0.04}, "lowest_empty": {"eV": 1.46, "share_near_the_defect": 0.05}}}, "over_the_lowest_form_eV": {"r²SCAN": 0.05}}, {"form": "C", "O": {"height_A": 1.4, "neighbours_A": {"Si": [1.64, 1.65]}, "next_atom_beyond_those_A": 3.01, "Voronoi_volume_A3": 19.4}, "levels": {"r²SCAN": {"highest_filled": {"eV": -0.42, "share_near_the_defect": 0.05}, "lowest_empty": {"eV": 1.08, "share_near_the_defect": 0.06}}}, "over_the_lowest_form_eV": {"r²SCAN": 0.11}}, {"form": "D", "O": {"height_A": 0.29, "neighbours_A": {"Si": [1.63, 1.65]}, "next_atom_beyond_those_A": 2.93, "Voronoi_volume_A3": 18.4}, "levels": {"r²SCAN": {"highest_filled": {"eV": -0.41, "share_near_the_defect": 0.08}, "lowest_empty": {"eV": 1.06, "share_near_the_defect": 0.1}}}, "over_the_lowest_form_eV": {"r²SCAN": 0.45}}, {"form": "E", "O": {"height_A": 0.25, "neighbours_A": {"Si": [1.63, 1.64]}, "next_atom_beyond_those_A": 2.85, "Voronoi_volume_A3": 18.8}, "levels": {"r²SCAN": {"highest_filled": {"eV": -0.42, "share_near_the_defect": 0.04}, "lowest_empty": {"eV": 1.08, "share_near_the_defect": 0.04}}}, "over_the_lowest_form_eV": {"r²SCAN": 0.53}}, {"form": "F", "O": {"height_A": 2.74, "neighbours_A": {"Si": [1.63, 1.64]}, "next_atom_beyond_those_A": 2.83, "Voronoi_volume_A3": 17.5}, "levels": {"r²SCAN": {"highest_filled": {"eV": -0.43, "share_near_the_defect": 0.06}, "lowest_empty": {"eV": 1.08, "share_near_the_defect": 0.06}}}, "over_the_lowest_form_eV": {"r²SCAN": 0.6}}, {"form": "G", "O": {"height_A": 2.15, "neighbours_A": {"Si": [1.63, 1.64]}, "next_atom_beyond_those_A": 2.77, "Voronoi_volume_A3": 17.2}, "levels": {"r²SCAN": {"highest_filled": {"eV": -0.43, "share_near_the_defect": 0.04}, "lowest_empty": {"eV": 1.08, "share_near_the_defect": 0.07}}}, "over_the_lowest_form_eV": {"r²SCAN": 0.74}}, {"form": "H", "O": {"height_A": 1.13, "neighbours_A": {"Si": [1.73, 1.73]}, "next_atom_beyond_those_A": 2.58, "Voronoi_volume_A3": 16.3}, "levels": {"r²SCAN": {"highest_filled": {"eV": -0.37, "share_near_the_defect": 0.12}, "lowest_empty": {"eV": 0.36, "share_near_the_defect": 0.35}}}, "over_the_lowest_form_eV": {"r²SCAN": 2.56}}], "main_hops": [{"hop": 1, "between_forms": ["H", "C"], "atoms_that_move_A": [["O", 1.43]], "O_at_the_top": {"height_A": 1.13, "neighbours_A": {"Si": [1.73, 1.73]}, "next_atom_beyond_those_A": 2.58, "Voronoi_volume_A3": 16.3}, "levels": {"r²SCAN": {"highest_filled": {"eV": -0.37, "share_near_the_defect": 0.16}, "lowest_empty": {"eV": 0.36, "share_near_the_defect": 0.47}}}, "top": "Its higher end, as no barrier was found between the two.", "top_over_its_two_ends_eV": {"r²SCAN": [0.0, 2.44]}, "top_over_the_lowest_form_eV": {"r²SCAN": 2.56}}, {"hop": 2, "between_forms": ["H", "B"], "atoms_that_move_A": [["O", 1.43]], "O_at_the_top": {"height_A": 1.18, "neighbours_A": {"Si": [1.71, 1.78]}, "next_atom_beyond_those_A": 2.48, "Voronoi_volume_A3": 16.3}, "levels": {"r²SCAN": {"highest_filled": {"eV": -0.38, "share_near_the_defect": 0.13}, "lowest_empty": {"eV": 0.43, "share_near_the_defect": 0.4}}}, "top_over_its_two_ends_eV": {"r²SCAN": [0.01, 2.52]}, "top_over_the_lowest_form_eV": {"r²SCAN": 2.57}}, {"hop": 3, "between_forms": ["A", "B"], "atoms_that_move_A": [["O", 2.0]], "O_at_the_top": {"height_A": 0.42, "neighbours_A": {"Si": [1.73, 1.76]}, "next_atom_beyond_those_A": 2.56, "Voronoi_volume_A3": 19.1, "moment_muB": 0.03}, "levels": {"r²SCAN": {"highest_filled": {"eV": 0.22, "share_near_the_defect": 0.57}, "lowest_empty": {"eV": 0.57, "share_near_the_defect": 0.52}}, "HSE06": {"highest_filled": {"eV": 0.41, "share_near_the_defect": 0.59}, "lowest_empty": {"eV": 0.89, "share_near_the_defect": 0.52}}}, "top_over_its_two_ends_eV": {"r²SCAN": [2.63, 2.58]}, "top_over_the_lowest_form_eV": {"r²SCAN": 2.63}}, {"hop": 4, "between_forms": ["A", "E"], "atoms_that_move_A": [["O", 1.73]], "O_at_the_top": {"height_A": 0.0, "neighbours_A": {"Si": [1.82, 1.85, 1.93]}, "next_atom_beyond_those_A": 3.14, "Voronoi_volume_A3": 17.2}, "levels": {"r²SCAN": {"highest_filled": {"eV": 0.49, "share_near_the_defect": 0.43}, "lowest_empty": {"eV": 0.81, "share_near_the_defect": 0.45}}, "HSE06": {"highest_filled": {"eV": 0.62, "share_near_the_defect": 0.44}, "lowest_empty": {"eV": 1.21, "share_near_the_defect": 0.43}}}, "top_over_its_two_ends_eV": {"r²SCAN": [2.65, 2.12]}, "top_over_the_lowest_form_eV": {"r²SCAN": 2.65}}, {"hop": 5, "between_forms": ["E", "D"], "atoms_that_move_A": [["O", 2.21]], "O_at_the_top": {"height_A": 0.09, "neighbours_A": {"Si": [1.75, 1.78, 1.84]}, "next_atom_beyond_those_A": 3.1, "Voronoi_volume_A3": 15.9, "moment_muB": 0.02}, "levels": {"r²SCAN": {"highest_filled": {"eV": 0.41, "share_near_the_defect": 0.58}, "lowest_empty": {"eV": 0.78, "share_near_the_defect": 0.46}}, "HSE06": {"highest_filled": {"eV": 0.59, "share_near_the_defect": 0.59}, "lowest_empty": {"eV": 1.14, "share_near_the_defect": 0.47}}}, "top_over_its_two_ends_eV": {"r²SCAN": [2.23, 2.31]}, "top_over_the_lowest_form_eV": {"r²SCAN": 2.76}}, {"hop": 6, "between_forms": ["G", "F"], "atoms_that_move_A": [["O", 2.36]], "O_at_the_top": {"height_A": 2.94, "neighbours_A": {"Si": [1.79, 1.79, 1.81]}, "next_atom_beyond_those_A": 3.16, "Voronoi_volume_A3": 14.8}, "levels": {"r²SCAN": {"highest_filled": {"eV": 0.43, "share_near_the_defect": 0.56}, "lowest_empty": {"eV": 1.04, "share_near_the_defect": 0.31}}, "HSE06": {"highest_filled": {"eV": 0.56, "share_near_the_defect": 0.58}, "lowest_empty": {"eV": 1.43, "share_near_the_defect": 0.25}}}, "top_over_its_two_ends_eV": {"r²SCAN": [2.06, 2.2]}, "top_over_the_lowest_form_eV": {"r²SCAN": 2.8}}], "lowest_route_along_[001]": {"hops_in_a_repeat": 11, "repeat_A": {"[001]": 5.44, "[1-30]": 8.61}, "highest_hop": 6, "migration_barrier_eV": {"r²SCAN": 2.8, "HSE06": 2.83, "DD-PBE0": 2.65, "PBEsol": 2.31}}, "lowest_route_along_[1-30]": {"hops_in_a_repeat": 12, "repeat_A": {"[001]": 0.0, "[1-30]": 8.61}, "highest_hop": 4, "migration_barrier_eV": {"r²SCAN": 2.65, "HSE06": 2.77, "DD-PBE0": 2.52, "PBEsol": 2.25}}}], "result": {"along [001]": {"migration_barrier_eV": {"r²SCAN": 2.8, "HSE06": 2.83, "DD-PBE0": 2.65, "PBEsol": 2.31}}, "along [1-30]": {"migration_barrier_eV": {"r²SCAN": 2.65, "HSE06": 2.77, "DD-PBE0": 2.52, "PBEsol": 2.25}}, "segregation_energy_eV_negative_if_bound": {"r²SCAN": -0.58, "HSE06": -0.57, "DD-PBE0": -0.53, "PBEsol": -0.49}, "easiest_top_over_the_lowest_state_in_the_perfect_crystal_eV": {"r²SCAN": 2.07, "HSE06": 2.2, "DD-PBE0": 1.99, "PBEsol": 1.76}, "log10_rates": {"about": "The common logarithm of (kT/h) exp(−E/kT), per second, with that migration barrier as E. The prefactor is assumed, and entropies and correlation are left out, so it may be off by a few powers of ten. It's for a defect that is already there.", "at_400_C": {"easiest direction": {"r²SCAN": -6.7, "HSE06": -7.6, "DD-PBE0": -5.7, "PBEsol": -3.7, "spread": 3.9}}, "at_1000_C": {"easiest direction": {"r²SCAN": 2.9, "HSE06": 2.5, "DD-PBE0": 3.4, "PBEsol": 4.5, "spread": 2.0}}}}, "structures": {"of": "O as an interstitial, at the boundary, relaxed in r²SCAN", "cell_A": [[5.4442, 8.6081, 0.0], [-5.4442, 8.6081, 0.0], [0.0, 0.0, 31.271]], "boundary_at_z_A": 15.64, "symbols": "Si Si Si Si Si Si Si Si Si Si Si Si Si Si Si Si Si Si Si Si Si Si Si Si Si Si Si Si Si Si Si Si Si Si Si Si Si Si Si Si Si Si Si Si Si Si Si Si Si Si Si Si Si Si Si Si Si Si Si Si Si Si Si Si Si Si Si Si Si Si Si Si Si Si Si Si Si Si Si Si Si Si Si Si Si Si Si Si Si Si Si Si Si Si Si Si Si Si Si Si Si Si Si Si Si Si Si Si Si Si Si Si Si Si Si Si Si Si Si Si Si Si Si Si Si Si Si Si Si Si Si Si Si Si Si Si Si Si Si Si Si Si Si Si O", "lowest_form_A": [[4.72, 3.43, 0.38], [2.91, 1.88, 0.91], [3.71, 5.47, 0.99], [5.14, 7.25, 1.69], [1.07, 3.03, 1.89], [4.37, 7.33, 29.38], [0.31, 2.94, 29.58], [1.74, 1.17, 30.28], [2.53, 6.18, 30.36], [0.73, 7.73, 30.89], [4.72, 12.04, 0.38], [2.91, 10.48, 0.91], [3.71, 14.08, 0.99], [5.14, 15.86, 1.69], [1.07, 11.63, 1.89], [4.37, 15.94, 29.38], [0.31, 11.55, 29.58], [1.74, 9.77, 30.28], [2.53, 14.79, 30.36], [0.73, 16.34, 30.89], [3.82, 0.43, 2.56], [2.35, 4.78, 2.74], [1.03, 6.52, 3.51], [5.18, 2.09, 3.57], [2.43, 8.22, 4.31], [3.78, 3.85, 4.37], [5.12, 5.6, 5.22], [1.09, 1.29, 5.29], [3.77, 7.33, 6.06], [2.44, 3.03, 6.11], [1.05, 4.76, 6.93], [5.14, 0.41, 6.96], [2.41, 6.48, 7.8], [3.81, 2.15, 7.81], [5.15, 3.89, 8.67], [1.04, 8.17, 8.69], [2.44, 1.29, 9.52], [3.78, 5.61, 9.52], [1.09, 3.03, 10.32], [5.15, 7.31, 10.4], [3.78, 0.48, 11.27], [2.42, 4.73, 11.25], [5.16, 2.22, 12.13], [1.02, 6.4, 12.11], [2.4, 8.11, 12.84], [3.77, 3.96, 13.03], [0.98, 1.31, 13.7], [5.14, 5.68, 13.94], [3.71, 7.44, 14.65], [2.62, 2.7, 14.66], [4.99, 0.62, 15.34], [0.66, 5.27, 16.06], [2.54, 6.74, 16.55], [1.59, 3.24, 16.67], [0.27, 1.37, 17.34], [4.37, 5.56, 17.52], [1.71, 8.14, 18.28], [3.09, 3.81, 18.36], [4.43, 2.06, 19.12], [0.28, 6.51, 19.24], [3.01, 0.38, 19.95], [1.68, 4.74, 20.01], [0.33, 2.99, 20.86], [4.38, 7.31, 20.96], [1.69, 1.27, 21.72], [3.01, 5.58, 21.76], [4.39, 3.84, 22.57], [0.29, 8.2, 22.62], [3.04, 2.14, 23.46], [1.64, 6.45, 23.46], [0.29, 4.71, 24.3], [4.39, 0.44, 24.35], [3.01, 7.32, 25.16], [1.68, 3.01, 25.2], [4.35, 5.58, 25.98], [0.32, 1.3, 26.06], [1.66, 8.15, 26.91], [3.01, 3.91, 26.95], [0.26, 6.38, 27.7], [4.42, 2.22, 27.76], [3.1, 0.47, 28.53], [1.62, 4.73, 28.72], [3.83, 9.04, 2.55], [2.35, 13.39, 2.74], [1.02, 15.13, 3.51], [5.19, 10.69, 3.57], [2.43, 16.83, 4.32], [3.79, 12.46, 4.36], [5.13, 14.22, 5.21], [1.09, 9.89, 5.28], [3.77, 15.93, 6.06], [2.44, 11.64, 6.1], [1.06, 13.36, 6.94], [5.15, 9.02, 6.97], [2.42, 15.06, 7.81], [3.79, 10.77, 7.82], [5.14, 12.51, 8.65], [1.07, 16.77, 8.69], [2.4, 9.9, 9.51], [3.76, 14.2, 9.56], [1.07, 11.64, 10.39], [5.11, 15.93, 10.42], [3.79, 9.05, 11.2], [2.42, 13.33, 11.32], [5.14, 10.81, 12.0], [1.04, 15.04, 12.15], [2.37, 16.8, 12.93], [3.82, 12.46, 13.05], [1.15, 9.83, 13.72], [5.13, 14.23, 13.92], [3.72, 15.98, 14.65], [2.92, 11.04, 14.72], [4.7, 9.49, 15.25], [0.72, 13.77, 16.02], [2.5, 15.35, 16.55], [1.76, 11.73, 16.62], [0.44, 9.89, 17.41], [4.33, 14.25, 17.57], [1.6, 16.81, 18.19], [3.1, 12.45, 18.38], [4.41, 10.7, 19.17], [0.25, 15.13, 19.2], [3.05, 8.99, 20.02], [1.65, 13.37, 20.0], [0.31, 11.6, 20.84], [4.35, 15.93, 20.94], [1.67, 9.89, 21.73], [3.0, 14.18, 21.75], [4.39, 12.46, 22.57], [0.32, 16.8, 22.63], [3.03, 10.76, 23.46], [1.65, 15.05, 23.47], [0.3, 13.31, 24.3], [4.39, 9.05, 24.34], [3.01, 15.93, 25.17], [1.68, 11.62, 25.21], [4.35, 14.19, 25.99], [0.32, 9.9, 26.06], [1.66, 16.76, 26.91], [3.01, 12.52, 26.96], [0.26, 14.99, 27.7], [4.42, 10.82, 27.76], [3.1, 9.08, 28.53], [1.62, 13.34, 28.72], [-1.58, 10.41, 15.21]], "top_of_the_easiest_route_A": [[4.72, 3.43, 0.38], [2.91, 1.88, 0.91], [3.71, 5.47, 0.99], [5.14, 7.25, 1.69], [1.07, 3.03, 1.89], [4.37, 7.33, 29.38], [0.31, 2.94, 29.58], [1.74, 1.17, 30.28], [2.53, 6.18, 30.36], [0.73, 7.73, 30.89], [4.72, 12.04, 0.38], [2.91, 10.48, 0.91], [3.71, 14.08, 0.99], [5.14, 15.86, 1.69], [1.07, 11.63, 1.89], [4.37, 15.94, 29.38], [0.31, 11.55, 29.58], [1.74, 9.77, 30.28], [2.53, 14.79, 30.36], [0.73, 16.34, 30.89], [3.83, 0.43, 2.56], [2.34, 4.79, 2.74], [1.02, 6.54, 3.51], [5.17, 2.1, 3.57], [2.42, 8.25, 4.3], [3.78, 3.87, 4.36], [5.11, 5.63, 5.21], [1.09, 1.31, 5.28], [3.76, 7.36, 6.04], [2.42, 3.06, 6.11], [1.04, 4.79, 6.92], [5.12, 0.44, 6.96], [2.39, 6.52, 7.77], [3.78, 2.2, 7.82], [5.13, 3.94, 8.66], [1.02, 8.21, 8.68], [2.4, 1.34, 9.52], [3.76, 5.68, 9.5], [1.05, 3.08, 10.32], [5.08, 7.38, 10.44], [3.76, 0.52, 11.25], [2.4, 4.81, 11.2], [5.19, 2.25, 12.02], [0.99, 6.45, 12.12], [2.25, 8.21, 12.96], [3.88, 4.0, 12.84], [0.94, 1.41, 13.64], [5.14, 5.71, 13.92], [3.7, 7.47, 14.65], [2.35, 3.15, 14.32], [4.58, 1.01, 15.48], [0.95, 4.9, 15.9], [2.58, 6.62, 16.53], [1.89, 2.92, 16.87], [0.33, 1.23, 17.35], [4.42, 5.53, 17.54], [1.64, 8.07, 18.19], [3.23, 3.78, 18.52], [4.51, 2.01, 19.27], [0.26, 6.44, 19.18], [3.03, 0.33, 19.98], [1.67, 4.71, 20.03], [0.34, 2.94, 20.86], [4.37, 7.27, 20.95], [1.7, 1.23, 21.73], [3.02, 5.54, 21.78], [4.41, 3.82, 22.6], [0.31, 8.14, 22.62], [3.05, 2.11, 23.47], [1.65, 6.41, 23.48], [0.31, 4.67, 24.32], [4.41, 0.41, 24.34], [3.02, 7.3, 25.17], [1.69, 2.98, 25.21], [4.36, 5.56, 26.0], [0.33, 1.27, 26.07], [1.67, 8.13, 26.91], [3.02, 3.9, 26.96], [0.26, 6.37, 27.71], [4.43, 2.2, 27.76], [3.1, 0.47, 28.53], [1.62, 4.72, 28.72], [3.83, 9.04, 2.55], [2.34, 13.39, 2.74], [1.02, 15.14, 3.51], [5.18, 10.71, 3.57], [2.42, 16.85, 4.31], [3.78, 12.47, 4.36], [5.11, 14.24, 5.21], [1.08, 9.91, 5.28], [3.74, 15.96, 6.07], [2.42, 11.66, 6.1], [1.04, 13.39, 6.93], [5.14, 9.05, 6.96], [2.38, 15.11, 7.82], [3.8, 10.8, 7.8], [5.12, 12.56, 8.63], [1.02, 16.82, 8.71], [2.4, 9.94, 9.48], [3.75, 14.25, 9.55], [1.1, 11.69, 10.33], [5.1, 15.97, 10.41], [3.67, 9.12, 11.26], [2.4, 13.39, 11.32], [5.04, 10.9, 11.98], [1.03, 15.12, 12.14], [2.35, 16.88, 12.94], [3.77, 12.57, 13.09], [0.94, 9.99, 13.83], [5.15, 14.32, 13.98], [3.68, 16.16, 14.73], [2.87, 11.08, 14.74], [4.7, 9.53, 15.23], [0.74, 13.76, 16.01], [2.57, 15.26, 16.59], [1.75, 11.74, 16.67], [0.38, 9.94, 17.44], [4.46, 14.08, 17.45], [1.64, 16.68, 18.24], [3.15, 12.42, 18.39], [4.45, 10.64, 19.15], [0.29, 15.04, 19.25], [3.04, 8.93, 19.95], [1.7, 13.3, 20.04], [0.39, 11.55, 20.94], [4.38, 15.86, 20.92], [1.73, 9.82, 21.74], [3.03, 14.14, 21.77], [4.41, 12.41, 22.58], [0.31, 16.76, 22.63], [3.06, 10.71, 23.48], [1.66, 15.02, 23.47], [0.31, 13.29, 24.32], [4.41, 9.01, 24.36], [3.02, 15.91, 25.17], [1.69, 11.59, 25.2], [4.36, 14.17, 25.99], [0.33, 9.88, 26.06], [1.67, 16.74, 26.92], [3.02, 12.5, 26.96], [0.26, 14.98, 27.71], [4.43, 10.81, 27.76], [3.1, 9.08, 28.53], [1.62, 13.33, 28.72], [-2.23, 10.85, 15.64]]}, "run_times": ["search for forms and paths on the learned potential PET-MAD, 2 runs (145 to 217 atoms): 46 to 5,155 s each on 16 vCPUs (AMD EPYC).", "r²SCAN relaxations of forms, paths and saddles in the DFT code, 18 runs (145 atoms): 19 to 531 s each on one H100.", "search for forms and paths on the learned potential PET-MAD, 17 runs (145 to 217 atoms): 3 to 3,444 s each on 8 vCPUs (AMD EPYC, Intel Xeon).", "force constants on the learned potential PET-MAD, from which DFT's optimiser starts, 7 runs (145 atoms): 40 to 153 s each on 8 vCPUs (AMD EPYC, Intel Xeon).", "r²SCAN single point, with a search for lower electronic states, in the DFT code, 14 runs (145 to 217 atoms): 15 to 49 s each on one H100.", "HSE06 stresses of the perfect crystal, for its lattice, in the DFT code (2 atoms): 7 s on 16 vCPUs (AMD EPYC).", "HSE06 single point, with a search for lower electronic states, in the DFT code, 7 runs (145 to 217 atoms): 36 to 266 s each on one H100.", "r²SCAN electronic permittivity of the perfect crystal (2 atoms): 3 s on 16 vCPUs (AMD EPYC).", "DD-PBE0 stresses of the perfect crystal, for its lattice, in the DFT code (2 atoms): 12 s on 16 vCPUs (AMD EPYC).", "DD-PBE0 single point, with a search for lower electronic states, in the DFT code, 7 runs (145 to 217 atoms): 39 to 98 s each on one H100.", "PBEsol stresses of the perfect crystal, for its lattice, in the DFT code (2 atoms): 3 s on 16 vCPUs (AMD EPYC).", "PBEsol single point, with a search for lower electronic states, in the DFT code, 8 runs (145 to 217 atoms): 13 to 17 s each on one H100.", "r²SCAN single point, with a search for lower electronic states, in the DFT code, 2 runs (144 to 216 atoms): 14 to 17 s each on one H200.", "HSE06 single point, with a search for lower electronic states, in the DFT code, 2 runs (144 to 216 atoms): 33 to 42 s each on one H200.", "DD-PBE0 single point, with a search for lower electronic states, in the DFT code, 2 runs (144 to 216 atoms): 34 to 54 s each on one H200.", "PBEsol single point, with a search for lower electronic states, in the DFT code (144 atoms): 11 s on one H200.", "r²SCAN band edges of the perfect crystal (2 atoms): 3 s on 16 vCPUs (AMD EPYC).", "HSE06 band edges of the perfect crystal (2 atoms): 4 s on 16 vCPUs (AMD EPYC).", "DD-PBE0 band edges of the perfect crystal (2 atoms): 6 s on 16 vCPUs (AMD EPYC).", "PBEsol band edges of the perfect crystal (2 atoms): 3 s on 16 vCPUs (AMD EPYC).", "r²SCAN relaxations of forms, paths and saddles in the DFT code, 6 runs (217 atoms): 401 to 16,465 s each on 16 vCPUs (AMD EPYC 9755, Intel Xeon 6975P-C, Intel Xeon Platinum 8488C).", "r²SCAN relaxations of forms, paths and saddles in the DFT code (217 atoms): 8,094 s on 32 vCPUs (AMD EPYC 9755)."]}